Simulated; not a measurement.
{"formula": "K6Yb3P5S20", "space_group": "C2/c", "property": "a calculation that gave no result", "of": "relaxed structure and ground state", "method": {"name": "PBE0", "program": "dft", "in_general": "The crystal is relaxed with density functional theory in a plane-wave PAW code, using PBE0, a hybrid functional with a quarter of exact exchange, with spin. DFT starts from a learned potential's guess (PET-MAD or PET-OMat) where that lies near the starting structure, and from the starting structure too where the guess goes far. A few collinear magnetic orders are tried wherever a moment survives, and the relaxation keeps the starting symmetry unless such an order lowers it. All this is at 0 K, for perfectly ordered crystals, without zero-point energy, spin–orbit coupling, a Hubbard U or long-range dispersion forces. Here r²SCAN relaxes each crystal first and searches its magnetic orders. PBE0 then relaxes it again on a coarser k-mesh, and its energy is corrected to the usual mesh by the change that r²SCAN shows between the two. In HSE06, where we tested it, that leaves an error of about 2 meV per atom in an insulator, and up to 20 in a metal. Where both functionals give a crystal no moments and a gap of over 0.15 eV, and r²SCAN shows that the coarser mesh displaces its structure, that is corrected in the same way."}, "notes": ["Its times may leave out other runs that it had begun."], "structure": {"relaxed_in": null, "starting_structure": "a measured one from the Crystallography Open Database", "before_relaxation": {"space_group": "C2/c", "cell": {"a": 27.12, "b": 12.551, "c": 25.193, "beta": 118.94}, "sites": [["K", "8f", 0.0308, 0.1786, 0.0217], ["K", "8f", 0.0686, 0.2107, 0.2303], ["K", "8f", 0.0722, 0.2054, 0.732], ["K", "8f", 0.1682, 0.3326, 0.577], ["K", "8f", 0.1779, 0.4018, 0.3624], ["K", "8f", 0.2178, 0.2899, 0.0736], ["Yb", "8f", 0.0141, 0.4903, 0.8775], ["Yb", "8f", 0.125, 0.0062, 0.4374], ["Yb", "8f", 0.2327, 0.0302, 0.2434], ["P", "8f", 0.0674, 0.2624, 0.4078], ["P", "8f", 0.0831, 0.2621, 0.9056], ["P", "8f", 0.1267, 0.4623, 0.69], ["P", "8f", 0.1697, 0.0006, 0.5947], ["P", "8f", 0.1773, 0.0278, 0.3362], ["S", "8f", 0.021, 0.1267, 0.3848], ["S", "8f", 0.0341, 0.1338, 0.8969], ["S", "8f", 0.0454, 0.356, 0.4604], ["S", "8f", 0.0503, 0.3509, 0.332], ["S", "8f", 0.0505, 0.3483, 0.8263], ["S", "8f", 0.0679, 0.3733, 0.6204], ["S", "8f", 0.0821, 0.4445, 0.2177], ["S", "8f", 0.0863, 0.3658, 0.9706], ["S", "8f", 0.0935, 0.0479, 0.5278], ["S", "8f", 0.0951, 0.0302, 0.3158], ["S", "8f", 0.1503, 0.2248, 0.4515], ["S", "8f", 0.1599, 0.2024, 0.9277], ["S", "8f", 0.163, 0.1311, 0.1393], ["S", "8f", 0.1736, 0.4496, 0.1634], ["S", "8f", 0.1819, 0.3695, 0.7601], ["S", "8f", 0.1911, 0.1003, 0.7954], ["S", "8f", 0.1958, 0.1628, 0.3013], ["S", "8f", 0.2087, 0.1166, 0.6585], ["S", "8f", 0.2154, 0.0325, 0.0523], ["S", "8f", 0.2264, 0.0249, 0.4279]]}}, "notes_on_the_results": {"notes": ["For this cell, the hybrid's levels need more than 48 GiB of memory, and no run with more gave a result here."]}, "run_times": {"this_calculation": ["The learned potential PET-MAD, first guess at the structure, which DFT may not use (136 atoms): 44 s on 4 vCPUs (AMD EPYC).", "r²SCAN single point, with its SCF unconverged, 57 runs (136 atoms, spin-polarised): from 13 min to 1.8 h (both of those: 4 k-points, light settings) on 16 vCPUs, summing to 32 h.", "r²SCAN single point, with its SCF unconverged, 8 runs (136 atoms, spin-polarised): from 28 min (12 k-points) to 3.4 h (24 k-points) on 32 vCPUs, summing to 12 h.", "r²SCAN single point, 63 runs (136 atoms, spin-polarised): from 33 min to 4.6 h (both of those: 4 k-points, light settings) on 32 vCPUs, summing to 136 h.", "r²SCAN single point, 8 runs (136 atoms, 4 k-points, light settings): from 3.1 min to 38 min (spin-polarised) on 16 vCPUs, summing to 2.4 h.", "r²SCAN relaxation, with its SCF unconverged (136 atoms, 12 k-points, spin-polarised): 42 min on 32 vCPUs (Intel Xeon).", "r²SCAN relaxation, with its SCF unconverged (136 atoms, 3 k-points, spin-polarised): 17 min on 16 vCPUs (AMD EPYC).", "r²SCAN relaxation, 2 runs (136 atoms, spin-polarised): 3.8 h (3 k-points, 6 steps) and 8.8 h (12 k-points, 9 steps) on 32 vCPUs.", "r²SCAN single point, out of memory, 3 runs (136 atoms, spin-polarised): from 2 s to 6 s (both of those: 24 k-points) on 32 vCPUs (Intel Xeon), summing to 10 s.", "The DFT code, check of an input that wasn't run, unfinished, 4 runs: 1.9 to 4.2 min each on 32 vCPUs, summing to 12 min.", "PBE0 single point, with its SCF unconverged (136 atoms, 3 k-points, spin-polarised): 28 min on 32 vCPUs (AMD EPYC).", "Together these used 5764 vCPU-hours."]}}